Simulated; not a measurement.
{"formula": "Nb2RhPt9", "space_group": "P4/mmm", "property": "magnetic ground state among collinear orders", "method": {"name": "r²SCAN", "program": "dft", "known_error": "On metals with no moment on V to Ni or in an f shell in our tests, it told rightly whether a magnet has a net moment or is an antiferromagnet in 4 of 7, gave moments to 7 of 18 that have no magnetic order, and made weak magnets' moments several times too large. Its competing phases and elements may have used any of our builds. Put on one zero, their energies agreed within 0.13 meV per atom in nine of ten, but about one magnetic run in fifty ended in another state."}, "notes": ["The moments are spins alone, and a site's is that within a sphere whose radius is about 0.4 of its atom's shortest bond.", "The values with spin–orbit coupling rest on a further run, with no atom moved and the spins started along c. All the others leave it out.", "The magnetic orders were compared without spin–orbit coupling, which is strong on Rh, and can change which is lowest."], "caution": "Some of these results are doubtful; see the notes after them.", "structure": {"cell": {"a": 3.967, "c": 11.769}, "sites": [["Nb", "2g", 0, 0, 0.3244], ["Rh", "1a", 0, 0, 0], ["Pt", "1c", 0.5, 0.5, 0], ["Pt", "2e", 0, 0.5, 0.5], ["Pt", "2h", 0.5, 0.5, 0.3347], ["Pt", "4i", 0, 0.5, 0.1698]], "relaxed_in": "r²SCAN", "starting_structure": "a calculated one from the Alexandria database"}, "values": {"magnetic_order": "antiferromagnetic", "kind_of_order_is_decided_in_this_method": true, "net_moment_μB_per_formula_unit": 0.0, "site_moments_μB": {"Rh": [0.61, -0.61]}, "with_spin_orbit": {"sizes_of_spin_moments_μB": {"Rh": 0.58}}, "without_it_on_the_same_k_points": {"sizes_of_spin_moments_μB": {"Rh": 0.67}}, "list_of_orders": [{"order": "the ground state's order (spins opposed in half of the Rh–Rh pairs at 3.97 Å and all at 11.77 Å)", "energy_meV_per_magnetic_atom": -17.8}, {"order": "spins opposed in half of the Rh–Rh pairs at 3.97 Å and none at 11.77 Å", "energy_meV_per_magnetic_atom": -15.9}, {"order": "no moments", "energy_meV_per_magnetic_atom": 0}]}, "ground_state": {"method": "r²SCAN", "program": "dft", "energy_above_hull_meV_per_atom": 65}, "notes_on_the_results": {"notes": ["By their coarse meshes of k-points, the list's energies can be several meV off.", "Spins are opposed in half of the Rh–Rh pairs at 3.97 Å and in all at 5.61 Å. The spins form alternating (101) layers, 3.8 Å apart. Only some starts reach its moments, and DFT often gives such a metal moments that the real one lacks, so this one's may not be real.", "This is the lowest state found from nine collinear starts. The list's distances and energies, per Rh, are from rougher runs with fewer k-points, on the structure relaxed from parallel spins. With the full k-points, and relaxed only where that promised a gain, this state lies 8.2 meV per Rh below the state without moments. Relaxing this order promised next to no gain, so its structure is the one to which the parallel start relaxed."]}}